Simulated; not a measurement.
{"formula": "CaMnB4", "space_group": "Cmmm", "property": "magnetocrystalline anisotropy and orbital moments", "method": {"name": "r²SCAN with spin–orbit coupling, in the projected form, by second variation, summed by tetrahedra", "program": "dft", "known_error": "On 20 ferromagnetic metals in our tests, given their measured structures and orders, it had the measured easy direction for 16 and the anisotropy constant within a factor of two for 10, but another order can reverse its sign. r²SCAN has no unique form for spins that can tilt. On 60 random magnets with small cells, in the DFT code but with smearing, older PAW data and coarser k-meshes, the spin–orbit part in its multicollinear form, which we trust less, differed from the projected form's by a median of 21%, and had the other sign for 6. In the projected form, second variation came within 10% of self-consistent runs for 56 of the 58 of those that had both."}, "notes": ["These values belong to the calculated collinear order, which may well not be the real one, and another order would have others.", "In the calculated order, spins are opposed in all of the Mn–Mn pairs at 2.50 Å and in none at 3.36 Å. The real crystal's pattern can be another.", "The anisotropy is for 0 K, and includes the dipolar energy. We haven't tested the orbital moments against measurements.", "An element's sites are numbered as they come in the structure.", "The remaining notes are on the crystal's structure and ground state.", "r²SCAN can give a metal moments that are too large, or that the real one lacks, and can choose the wrong order."], "structure": {"cell": {"a": 7.324, "b": 9.409, "c": 3.365}, "sites": [["Ca", "4i", 0, 0.1971, 0], ["Mn", "4g", 0.3295, 0, 0], ["B", "4h", 0.1305, 0, 0.5], ["B", "4j", 0, 0.4091, 0.5], ["B", "8q", 0.2213, 0.3439, 0.5]], "relaxed_in": "r²SCAN", "starting_structure": "a calculated one, made by putting other elements into a structure from the Materials Project or the Crystallography Open Database and relaxing it with the learned potential PET-OMat"}, "values": {"anisotropy_constant_MJ_per_m3": 0.032, "anisotropy_energy_meV_per_magnetic_atom": 0.012, "easy_axis": "b", "hard_axis": "c", "direction_is_clear_of_the_k_point_error": false, "orbital_moments_μB": {"spins along b": {"Mn": -0.003}, "spins along a": {"Mn": -0.004}}}, "ground_state": {"method": "r²SCAN", "program": "dft", "energy_above_hull_meV_per_atom": 12, "magnetic_order": "antiferromagnetic"}, "notes_on_the_results": {"notes": ["Spin–orbit coupling is added to the collinear state by second variation. In r²SCAN the spin moments within atomic spheres are Mn ±2.06, B1 ±0.04, B3 ±0.03 μB.", "The easiest direction comes out as b. Spins along a cost 0.0115 meV per magnetic atom more, and along c, the hardest, 0.0838. The barrier between the first two is K = 0.0318 MJ/m³, to within about 0.0393 from the k-points and how they are summed. K is too near its error, so which direction is easier isn't settled.", "In meV per magnetic atom, the energy along a less that along b is made of −0.0110 from spin–orbit coupling in second variation with smearing, −0.0002 from removing the smearing and +0.0227 from the dipolar fields between the atoms (without a sample's shape). Half the change in each element's spin–orbit energy is Ca +0.0006, Mn −0.0112, B −0.0002. That splits what two elements cause together equally between them, and would add up to the first part if second order were exact.", "Orbital moments are means over a site's atoms, projected on orthogonalised (Löwdin) atomic orbitals, in second variation, and positive where parallel to the atom's spin.", "The dipolar part is summed over the spin density of the run without spin–orbit coupling. It leaves out each atom's field on itself, taking an atom to be all the points that lie nearest to it. With touching spheres as the atoms, it would be +0.0222 meV per magnetic atom, in place of +0.0227.", "In its projected form, r²SCAN sees the spin density only along the direction that is being tested, so a tilt of the spins away from that direction has no exchange field.", "The finest k-mesh has 3,456 points. The directions' energies are summed on it by tetrahedra, which have no smearing but converge more slowly with the k-mesh. The density, the spin and orbital moments and the elements' shares have a Gaussian smearing of 0.1 eV. The PAW data and the cutoff, of 528 eV, are the defaults of the DFT code."]}, "run_times": {"this_property": ["r²SCAN single point (12 atoms, 432 k-points, spin-polarised): 46 s on 4 vCPUs (Intel Xeon).", "NumPy and SciPy, dipolar sum over the spin density: 7 s on 4 vCPUs (Intel Xeon).", "r²SCAN single point with force-theorem magnetic anisotropy, continued from the converged state (12 atoms, 432 k-points, 3,456-point k-mesh for the non-self-consistent bands, spin-polarised): 6.9 min on 4 vCPUs (Intel Xeon).", "Together these used 31 vCPU-minutes."]}}